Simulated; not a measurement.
{"formula": "CdSiAs2", "space_group": "I-42d", "property": "the band gap in LAK, TASK, mTASK or HLE17, semilocal stand-ins for a hybrid", "method": {"name": "a meta-GGA made for gaps, starting from the crystal as relaxed in r²SCAN", "program": "VASP 6.6.1", "settings": {"functional": "HLE17"}, "run_in": "HLE17", "in_general": "Each meta-GGA is self-consistent on the ground state's structure and magnetic order, without spin–orbit coupling. Against measured gaps, our mean signed errors for s–p semiconductors and for insulators over 4.5 eV were: TASK +0.1 and −0.5 eV, mTASK +0.4 and +0.5, LAK −0.2 and −2.4, HLE17 −0.3 and −1.7, and r²SCAN −0.6 and −2.5. All were low for oxides with empty d shells, and TASK averaged −0.7 in oxides and fluorides. VASP gives the levels, and our own scripts find the band edges. Any check in GPAW calls Libxc through a wrapper of our own for LAK and HLE17, and makes some of its PAW files afresh.", "caveats": ["HLE17's authors scaled its exchange and correlation empirically, partly to match semiconductors' measured band gaps, and this crystal may have been among those used."]}, "structure": {"cell": {"a": 5.918, "c": 10.937}, "sites": [["Cd", "4a", 0, 0, 0], ["Si", "4b", 0, 0, 0.5], ["As", "8d", 0.2905, 0.25, 0.125]], "relaxed_in": "r²SCAN", "starting_structure": "a calculated one from the Materials Project"}, "values": {"band_gap_in_HLE17_in_eV": 0.76, "excess_of_the_least_direct_gap_over_the_band_gap_in_HLE17_in_eV": 0}, "notes_on_the_results": {"notes": ["Band gap in HLE17, by VASP, on the structure that r²SCAN gave: 0.76 eV, direct, at Γ.", "Band gap in r²SCAN itself, by our DFT code in the ground state: 1.09 eV, direct, at Γ."]}, "run_times": {"this_calculation": ["VASP, HLE17 ground state and band-edge search (8 atoms, 75 k-points): 2.8 min on 16 vCPUs (AMD EPYC)."]}}